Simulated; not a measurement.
{"material": "Cu(001) on Nb₂C(01−11) (anti-CdI₂ structure)", "family": "metal films on conducting carbides and nitrides", "design": {"metal": "Cu(001)", "substrate": "Nb2C(01-11)"}, "interface": "Cu(001) on Nb₂C(01−11) (anti-CdI₂ structure)", "metal_structure": "fcc", "model": "A clean film on a clean face, at 0 K. It is strained to a common cell with at least six of its atoms to a layer, and never to a smaller one or a multiple of that, even where the two lattices match, so it usually meets the face at many different sites. The work of adhesion is the work to part them, or twice the metal's surface energy if that is less. The contact angle follows from it by the Young–Dupré equation.", "method": "r²SCAN+rVV10 with PAW at 450 eV, in the DFT code. The learned potential PET-MAD searched for the face's reconstruction and the film's placing, and DFT relaxed the lowest that it found, with the ceramic's lower half held and the film's outer layers rigid. There is no dipole correction. Each material's crystal and surface energy, and an insulator's band edges, were calculated once beforehand, and aren't among this design's timed runs.", "check_against_measurements": {"summary": "The work of adhesion was compared with published wetting, mostly read at second hand (Samsonov 1980, Xiao 1996, Nicholas 1998, Frage 2002, and others). Nearly all is of liquid drops, whose works were divided by 0.78, the median ratio of the liquids' measured tensions to the calculated surface energies. Only six pairs on these crystals were scored, too few for a verdict. Changes between Ag, Cu, Co and Ni on TiN were 0.89 J/m² off, against 1.68 for predicting none. The one change of substrate was 2.7 J/m² off, against a single doubtful angle for Co on ZrN, so the least change is supported only for a change of metal. On TiN and TiC, Ag, Cu, Co and Sn came out 0.5 to 1.2 J/m² too high. Pairs that reacted in the laboratory or were disputed were left out, though some are allowed here, such as Co on TiC. The angle was not scored, and the height is unchecked. Those six are all on the rock salt structure. Two that were found later, Cu on Mo₂C and Ag on Ti₂SnC, were missed by 0.1 and 0.2 J/m². The second was calculated to wet fully, so its value is just twice silver's surface energy. The other structures are unchecked, as are films of Sb, Bi and compounds.", "properties": {"work of adhesion": {"bar": "missed, with an error in a change of 1.30 J/m² where at most 0.45 was allowed, on 4 independent changes where 8 were needed", "least_change_taken_as_resolved": "1.5 J/m²"}}}, "work_of_adhesion_J_per_m2": 3.36, "work_to_part_J_per_m2": 3.36, "work_to_part_before_sides_relax_J_per_m2": 3.85, "work_to_part_by_PET_MAD_J_per_m2": 2.77, "given_back_as_sides_relax_J_per_m2": {"film": 0.4, "ceramic": 0.09}, "contact_angle_degrees": 49, "metal_surface_energy_J_per_m2": 2.02, "ceramic_surface_energy_mean_of_both_faces_J_per_m2": 2.74, "first_layer_above_highest_ceramic_atom_angstrom": 1.99, "first_layer_to_nearest_ceramic_atom": {"Cu–Nb": {"least_angstrom": 2.51, "mean_angstrom": 2.66, "film_atoms": 11, "film_atoms_near_the_least": 10, "near_means_within_angstrom": 0.35}, "Cu–C": {"least_angstrom": 2.03, "mean_angstrom": 2.84, "film_atoms": 11, "film_atoms_near_the_least": 4, "near_means_within_angstrom": 0.35}}, "in_the_top_angstrom_of_a_cell_of_the_bare_face": "1 C and 2 Nb", "area_angstrom2": 70.8, "film_principal_strains": [0.0441, -0.0275], "angle_as_laid_between_film_shortest_in_plane_bond_and_face_shortest_repeat_degrees": 12.0, "k_mesh": [5, 2, 1], "crystals": ["Nb₂C is indexed in P-3m1, with a = 3.127 Å, c = 4.972 Å, as DFT relaxed it. It started from the Materials Project's entry mp-2318, which PET-MAD relaxed first."], "structure_relaxed_by_PET_MAD": {"cell_angstrom": [[1.563, 5.661, 0.0], [-10.944, 5.661, 0.0], [0.0, 0.0, 25.868]], "elements": ["Nb", "Nb", "Nb", "Nb", "C", "C", "C", "C", "Nb", "Nb", "Nb", "Nb", "Nb", "Nb", "Nb", "Nb", "C", "C", "C", "C", "Nb", "Nb", "Nb", "Nb", "Nb", "Nb", "Nb", "Nb", "C", "C", "C", "C", "Nb", "Nb", "Nb", "Nb", "Nb", "Nb", "Nb", "Nb", "C", "C", "C", "C", "Nb", "Nb", "Nb", "Nb", "Cu", "Cu", "Cu", "Cu", "Cu", "Cu", "Cu", "Cu", "Cu", "Cu", "Cu", "Cu", "Cu", "Cu", "Cu", "Cu", "Cu", "Cu", "Cu", "Cu", "Cu", "Cu", "Cu", "Cu", "Cu", "Cu", "Cu", "Cu", "Cu", "Cu", "Cu", "Cu", "Cu", "Cu", "Cu", "Cu", "Cu", "Cu", "Cu", "Cu", "Cu", "Cu", "Cu", "Cu"], "positions_angstrom": [[-6.254, 6.728, 5.521], [-3.127, 6.728, 5.521], [-9.381, 6.728, 5.521], [-1.564, 1.067, 5.521], [-7.818, 8.199, 5.5], [-4.691, 8.199, 5.5], [-0.0, 2.538, 5.5], [-3.127, 2.538, 5.5], [-6.254, 9.68, 5.826], [-4.69, 4.019, 5.826], [-9.38, 9.68, 5.826], [-1.563, 4.019, 5.826], [-7.817, 8.012, 7.8], [-4.69, 8.012, 7.8], [0.0, 2.35, 7.8], [-3.126, 2.35, 7.8], [-6.254, 9.547, 7.972], [-4.69, 3.886, 7.972], [-9.381, 9.547, 7.972], [-1.563, 3.886, 7.972], [-9.381, 5.413, 8.168], [-6.254, 5.413, 8.168], [0.0, 5.413, 8.168], [-3.127, 5.413, 8.168], [-6.256, 9.319, 10.162], [-4.682, 3.661, 10.162], [-9.386, 9.318, 10.187], [-1.561, 3.672, 10.159], [-9.386, 5.174, 10.398], [-6.255, 5.175, 10.372], [0.004, 5.199, 10.372], [-3.125, 5.189, 10.374], [-7.823, 6.688, 10.518], [-4.692, 6.7, 10.481], [0.006, 1.054, 10.507], [-1.567, 6.719, 10.474], [-9.403, 4.982, 12.579], [-6.209, 4.959, 12.542], [-0.03, 5.068, 12.55], [-3.093, 5.029, 12.564], [-7.798, 6.458, 12.771], [-4.676, 6.489, 12.714], [-0.034, 0.928, 12.751], [-1.58, 6.585, 12.714], [-6.222, 7.95, 12.819], [-3.165, 8.017, 12.83], [-9.356, 7.971, 12.939], [-1.625, 2.428, 12.795], [-3.821, 3.754, 14.884], [-3.291, 1.018, 14.782], [-1.358, 4.108, 14.865], [-7.023, 6.162, 14.829], [-6.341, 3.452, 14.865], [-4.455, 6.34, 14.765], [-9.506, 7.785, 15.456], [-9.244, 5.408, 15.246], [-7.315, 8.727, 14.98], [-11.607, 6.814, 14.826], [-9.834, 10.029, 14.844], [-2.863, 5.29, 16.679], [-2.446, 2.615, 16.664], [-2.013, 0.086, 16.713], [-5.712, 7.431, 16.672], [-5.288, 4.866, 16.687], [-4.863, 2.18, 16.622], [-8.565, 9.457, 16.931], [-8.041, 6.819, 16.941], [-7.659, 4.303, 16.795], [-11.058, 8.916, 16.83], [-10.61, 6.302, 16.965], [-3.868, 3.756, 18.587], [-3.442, 1.182, 18.587], [-1.452, 4.27, 18.587], [-6.711, 5.814, 18.587], [-6.284, 3.241, 18.587], [-4.295, 6.329, 18.587], [-9.554, 7.873, 18.587], [-9.127, 5.3, 18.587], [-7.137, 8.388, 18.587], [-11.97, 7.358, 18.587], [-9.98, 10.446, 18.587], [-2.873, 5.3, 20.368], [-2.447, 2.726, 20.368], [-2.021, 0.153, 20.368], [-5.716, 7.358, 20.368], [-5.29, 4.785, 20.368], [-4.863, 2.212, 20.368], [-8.559, 9.417, 20.368], [-8.132, 6.844, 20.368], [-7.706, 4.27, 20.368], [-10.975, 8.902, 20.368], [-10.548, 6.329, 20.368]]}, "structure_relaxed_by_DFT": {"cell_angstrom": [[1.563, 5.661, 0.0], [-10.944, 5.661, 0.0], [0.0, 0.0, 25.868]], "elements": ["Nb", "Nb", "Nb", "Nb", "C", "C", "C", "C", "Nb", "Nb", "Nb", "Nb", "Nb", "Nb", "Nb", "Nb", "C", "C", "C", "C", "Nb", "Nb", "Nb", "Nb", "Nb", "Nb", "Nb", "Nb", "C", "C", "C", "C", "Nb", "Nb", "Nb", "Nb", "Nb", "Nb", "Nb", "Nb", "C", "C", "C", "C", "Nb", "Nb", "Nb", "Nb", "Cu", "Cu", "Cu", "Cu", "Cu", "Cu", "Cu", "Cu", "Cu", "Cu", "Cu", "Cu", "Cu", "Cu", "Cu", "Cu", "Cu", "Cu", "Cu", "Cu", "Cu", "Cu", "Cu", "Cu", "Cu", "Cu", "Cu", "Cu", "Cu", "Cu", "Cu", "Cu", "Cu", "Cu", "Cu", "Cu", "Cu", "Cu", "Cu", "Cu", "Cu", "Cu", "Cu", "Cu"], "positions_angstrom": [[-6.254, 6.728, 5.521], [-3.127, 6.728, 5.521], [-9.381, 6.728, 5.521], [-1.564, 1.067, 5.521], [-7.818, 8.199, 5.5], [-4.691, 8.199, 5.5], [-0.0, 2.538, 5.5], [-3.127, 2.538, 5.5], [-6.254, 9.68, 5.826], [-4.69, 4.019, 5.826], [-9.38, 9.68, 5.826], [-1.563, 4.019, 5.826], [-7.817, 8.012, 7.8], [-4.69, 8.012, 7.8], [0.0, 2.35, 7.8], [-3.126, 2.35, 7.8], [-6.254, 9.547, 7.972], [-4.69, 3.886, 7.972], [-9.381, 9.547, 7.972], [-1.563, 3.886, 7.972], [-9.381, 5.413, 8.168], [-6.254, 5.413, 8.168], [0.0, 5.413, 8.168], [-3.127, 5.413, 8.168], [-6.257, 9.334, 10.158], [-4.676, 3.676, 10.152], [-9.383, 9.345, 10.173], [-1.557, 3.692, 10.152], [-9.379, 5.206, 10.381], [-6.251, 5.199, 10.353], [0.009, 5.228, 10.357], [-3.117, 5.216, 10.359], [-7.813, 6.716, 10.522], [-4.682, 6.726, 10.49], [0.013, 1.086, 10.514], [-1.557, 6.754, 10.485], [-9.404, 5.063, 12.575], [-6.198, 5.023, 12.521], [-0.025, 5.138, 12.535], [-3.078, 5.093, 12.543], [-7.783, 6.504, 12.749], [-4.662, 6.54, 12.709], [-0.017, 0.988, 12.737], [-1.57, 6.647, 12.712], [-6.209, 7.999, 12.808], [-3.161, 8.07, 12.827], [-9.327, 8.03, 12.908], [-1.599, 2.48, 12.81], [-3.846, 3.812, 14.855], [-3.296, 1.065, 14.753], [-1.411, 4.194, 14.823], [-7.13, 6.181, 14.757], [-6.371, 3.528, 14.821], [-4.508, 6.338, 14.727], [-9.524, 7.742, 15.391], [-9.309, 5.363, 15.235], [-7.337, 8.728, 14.953], [-11.579, 6.727, 14.748], [-9.899, 9.965, 14.8], [-2.897, 5.338, 16.625], [-2.487, 2.646, 16.615], [-2.031, 0.095, 16.648], [-5.751, 7.433, 16.6], [-5.327, 4.88, 16.647], [-4.905, 2.2, 16.557], [-8.616, 9.435, 16.882], [-8.077, 6.818, 16.888], [-7.699, 4.303, 16.761], [-11.088, 8.897, 16.758], [-10.641, 6.306, 16.92], [-3.902, 3.757, 18.515], [-3.476, 1.184, 18.515], [-1.486, 4.272, 18.515], [-6.745, 5.816, 18.515], [-6.318, 3.242, 18.515], [-4.329, 6.33, 18.515], [-9.588, 7.874, 18.515], [-9.161, 5.301, 18.515], [-7.171, 8.389, 18.515], [-12.004, 7.36, 18.515], [-10.014, 10.448, 18.515], [-2.907, 5.301, 20.296], [-2.481, 2.728, 20.296], [-2.054, 0.155, 20.296], [-5.75, 7.36, 20.296], [-5.324, 4.787, 20.296], [-4.897, 2.213, 20.296], [-8.593, 9.419, 20.296], [-8.166, 6.845, 20.296], [-7.74, 4.272, 20.296], [-11.009, 8.904, 20.296], [-10.582, 6.331, 20.296]]}, "run_times": ["search of a film's placings with PET-MAD (92 atoms): 95 s on 16 vCPUs (AMD EPYC).", "r²SCAN+rVV10 relaxation of a slab, 5 runs (44 to 92 atoms): 17 to 493 s each on 16 vCPUs (AMD EPYC, Intel Xeon)."]}